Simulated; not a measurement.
{"title": "Diffusion of Zn through ordered Ti₂CN, by Ti vacancies", "series": ["Guests in ordered Ti₂CN, on the Ti site", "Zn in conducting nitrides, on a metal's site"], "method": "Plane-wave PAW DFT in our DFT code, in a neutral periodic cell of the ideal crystal, of fixed size, at 0 K, with no zero-point energy or spin–orbit coupling. The learned potential PET-OMat-S 1.0 proposed starting structures, and gives none of the values. r²SCAN relaxed them with quicker settings: a 2×2×2 k-mesh, a smearing of 0.2 eV, coarser grids, larger cores for a host's late metals, and plane waves that fade out around 390 eV. r²SCAN's energies are single points at those structures, on a 6×6×6 mesh (interpolated from a coarser one) with that cutoff at 510 eV and a search for lower electronic and magnetic states, and are extrapolated from a smearing of 0.1 eV to none. PBEsol, RPBE and optB86b-vdW gave single points on the coarse mesh, with spin only where r²SCAN has moments and with those structures stretched to each one's own lattice, and take r²SCAN's correction for the mesh.", "search": "The potential found 26 forms and tried 111 paths between them. r²SCAN then made 16 relaxations, screened the saddles that could matter by single points, and made 9 climbing-image elastic bands, from bent starts. No saddle's vibrations were calculated. The search allows one vacancy, within 5.4 Å of the guest, and at most one host atom on a wrong site, so it leaves out clusters of vacancies. This is diffusion through the perfect lattice, while in a real film grain boundaries are often much faster.", "definitions": "The migration barrier is the highest saddle of the lowest path found on which the guest can travel without end, over the defect's lowest form. The pair has to travel as a whole, so the vacancy must also get round the guest, or leave it and come back. A binding energy is positive where the two attract. The activation energies are the highest saddle over the lone guest on its site, with and without the cost of making the vacancy, and hold at low temperature while few guests are paired. But where a vacancy costs less than the binding energy, most guests on these sites are paired in equilibrium, so the one with equilibrium vacancies counts from the pair, and equals the migration barrier. Clusters aren't allowed for. A guest that prefers another sort of site has to pay that difference too. A removed host atom joins its own pure element (hexagonal close-packed Ti; diamond; N₂ gas), so energies for different sites aren't for one equilibrium. A relaxation volume is by how much the defect would swell the crystal at a fixed shape (which the bulk modulus also assumes), and directions are on the conventional cell's three axes.", "known_errors": "Against measurements, the main method's activation energies with equilibrium vacancies, taken at a pure element's chemical potential or midway between the two and not at these records' narrower limits, were 51% off on average (2.25 eV, and at worst 101% too high, for Mo in MoSi₂) for 10 cases in TiC, ZrC, NbC, NiAl, MoSi₂, TiSi₂, CoSi₂ and TiN, and 9 were too high. That misses our mark for the values. The other functionals erred alike. The cell's size and the search's limits explain a part. The rest, which wasn't tested, is probably that real samples are off stoichiometry, and diffuse by clusters of defects or along boundaries. So diffusion in a real film may be many decades faster. The barrier wasn't checked apart from the other terms. In tests, a final mesh 1.6 times as dense moved 9 barriers by 0.01 eV on average (0.4% of their size, and 0.03 eV at most), and 21 vacancies' formation energies by 0.03 eV on average (1.4% of their size, and 0.13 eV at most). Cells of twice the size moved 14 barriers by 0.09 eV on average (3.0% of their size, and 0.39 eV at most), and 12 vacancies' formation energies by 0.07 eV on average (2.3% of their size, and 0.29 eV at most). VASP in our DFT code's place moved 7 barriers by 0.01 eV on average (0.3% of their size, and 0.02 eV at most), and 4 vacancies' formation energies by 0.01 eV on average (0.3% of their size, and 0.02 eV at most). The search can miss a lower path or form. Of 53 routes that a test searched again, twice as hard and with other potentials, 4 ended with a saddle or a resting form over 0.1 eV lower, and 2 with one that much higher, by up to 23% of the barrier. Binding energies are less sure in proportion. The denser mesh moved 7 of them by 0.03 eV on average (9% of their size, and 0.06 eV at most), and the larger cells moved 10 by 0.04 eV (10%, and 0.14 eV at most).", "host": {"name": "ordered Ti₂CN", "structure": "rock salt with C and N in the γ-LiFeO₂ order, as a model of the random alloy", "space_group": "I4_1/amd (141)", "r²SCAN lattice constants, Å": [4.272, 4.272, 8.582], "r²SCAN bulk modulus, GPa": 280, "supercell": "128 sites, at least 12.08 Å from their images", "formation energy, eV per atom": {"r²SCAN": -1.54, "PBEsol": -1.47, "RPBE": -1.24, "optB86b-vdW": -1.49}, "r²SCAN mean Bader charges, e": {"Ti": 1.83, "C": -1.9, "N": -1.76}}, "values": {"migration barrier, eV": {"r²SCAN": 3.86, "PBEsol": 3.96, "RPBE": 3.59, "optB86b-vdW": 3.87}, "vacancy's formation energy, eV": {"against pure Ti": {"r²SCAN": 5.65, "PBEsol": 6.03, "RPBE": 5.2, "optB86b-vdW": 5.8}}, "activation energy with equilibrium vacancies, eV": {"against pure Ti": {"r²SCAN": 9.57, "PBEsol": 10.06, "RPBE": 8.86, "optB86b-vdW": 9.74}}, "binding energy of the lowest pair, eV": {"r²SCAN": -0.06, "PBEsol": -0.07, "RPBE": -0.06, "optB86b-vdW": -0.07}, "activation energy at a fixed concentration of vacancies, eV": {"r²SCAN": 3.92, "PBEsol": 4.03, "RPBE": 3.65, "optB86b-vdW": 3.94}, "r²SCAN binding energy of a pair 5.25 Å apart, partly with the quicker settings, eV": -0.06, "the path's highest hop that moves the guest": {"in which": "the guest moves 2.59 Å", "its top over the lowest pair, eV": {"r²SCAN": 1.05, "PBEsol": 1.05, "RPBE": 0.93, "optB86b-vdW": 1.03}}, "directions": "That barrier is for travel in all three dimensions.", "agreement": "r²SCAN, PBEsol, RPBE and optB86b-vdW put the migration barrier from 3.59 to 3.96 eV, a spread of 10% of r²SCAN's value."}, "rates": {"about": "Each is log₁₀ of a rate in s⁻¹, as ν exp(−E/kT) with that functional's energy. ν is 6.7 THz, the frequency in a sine-shaped well of the limiting hop's r²SCAN height, length and mass. That leaves out the entropy and the number of equivalent hops, which can add two or more decades, and an error of 0.1 eV is 0.75 decades at 400 °C.", "one pair's passages over the highest saddle": {"100 °C": {"r²SCAN": -39.3, "PBEsol": -40.7, "RPBE": -35.6, "optB86b-vdW": -39.5}, "400 °C": {"r²SCAN": -16.1, "PBEsol": -16.8, "RPBE": -14.0, "optB86b-vdW": -16.2}, "800 °C": {"r²SCAN": -5.3, "PBEsol": -5.8, "RPBE": -4.0, "optB86b-vdW": -5.4}}}, "the lowest form, in r²SCAN": {"form": "The guest is on a site of Ti, 0.06 Å from its centre. Empty site: Ti (5.3 Å from the guest).", "guest's nearest atoms' distances, Å": {"C": [2.14, 2.16, 2.17], "N": [2.22, 2.24, 2.29]}, "guest's Bader charge, e": 1.1, "guest's Bader volume, Å³": 8.6, "guest's moment, μB": 0.0, "relaxation volume, Å³": -0.4, "atoms around the guest (x y z from it, Å)": "C -0.01 -0.01 2.14; C -0.01 2.16 -0.09; C -0.01 -2.17 -0.09; N 2.22 0.00 -0.10; N -2.23 -0.01 -0.09; N -0.02 -0.01 -2.29; Ti -0.01 2.12 2.01; Ti -0.01 -2.13 2.02; Ti 2.13 0.01 2.08; Ti -2.15 0.00 2.09; Ti 2.13 -2.12 -0.11; Ti -2.15 2.11 -0.11; Ti -2.15 -2.13 -0.11; Ti 2.16 2.12 -0.15; Ti -0.03 2.12 -2.20; Ti -0.01 -2.12 -2.20; Ti -2.13 0.00 -2.24; Ti 2.17 0.03 -2.24"}, "the highest saddle, in r²SCAN": {"on a hop in which": "an atom of Ti moves 2.9 Å", "that atom's nearest atoms' distances, Å": {"N": [1.84, 2.28], "C": [1.92, 2.06]}, "guest's nearest atoms' distances, Å": {"N": [2.0, 2.38], "C": [2.05, 2.08, 2.24], "Ti": [2.52]}, "guest's Bader charge, e": 0.97, "guest's Bader volume, Å³": 8.7, "guest's moment, μB": 0.0, "relaxation volume, Å³": 6.0, "atoms around the guest (x y z from it, Å)": "N 1.98 -0.12 -0.22; C -0.29 -0.11 2.03; C -0.29 2.05 -0.21; C -0.31 -2.20 -0.30; N -0.29 -0.22 -2.36; Ti -1.93 -1.20 -1.10; N -2.63 0.11 0.00; Ti 1.88 -0.13 1.99; Ti 1.88 2.04 -0.25; Ti -0.28 2.02 1.90; Ti -0.36 -2.21 1.84; Ti 1.87 -2.26 -0.25; Ti 1.85 -0.14 -2.38; Ti -0.35 1.91 -2.31; Ti -2.44 -0.13 1.98; Ti -2.44 2.04 -0.24; N 1.86 2.01 1.93; Ti -0.17 -2.37 -2.50; N 1.84 -2.24 1.92"}, "path": {"about": "Energies here are r²SCAN's with the quicker settings, over form A, which is the lowest with the final ones. These hops can be repeated without end, and each round advances the guest by 2.15 Å along [0 0 1] on average.", "forms": {"A": {"energy, eV": 0.0, "form": "The guest is on a site of Ti, 0.06 Å from its centre. Empty site: Ti (5.3 Å from the guest)."}, "B": {"energy, eV": -0.01, "form": "The guest is on a site of Ti, 0.3 Å from its centre. Empty site: Ti (2.7 Å from the guest)."}, "C": {"energy, eV": 0.1, "form": "The guest is on a site of Ti, 0.23 Å from its centre. Empty site: Ti (2.8 Å from the guest)."}, "D": {"energy, eV": 0.15, "form": "The guest is on a site of Ti, 0.2 Å from its centre. Empty site: Ti (2.9 Å from the guest)."}}, "hops": [{"from": "B", "to": "C", "in which": "an atom of Ti moves 2.91 Å", "top, eV": 3.41}, {"from": "C", "to": "D", "in which": "an atom of Ti moves 2.9 Å", "top, eV": 3.84}, {"from": "D", "to": "D", "in which": "the guest moves 2.68 Å", "top, eV": 1.05}, {"from": "D", "to": "C", "in which": "an atom of Ti moves 2.9 Å", "top, eV": 3.84}, {"from": "C", "to": "C", "in which": "the guest moves 2.59 Å", "top, eV": 1.05}, {"from": "C", "to": "B", "in which": "an atom of Ti moves 2.91 Å", "top, eV": 3.41}]}, "run_times": ["r²SCAN relaxation of the perfect supercell, in our DFT code (128 atoms): 63 s on 16 vCPUs (AMD EPYC).", "r²SCAN single points at the full cutoff, on the fine mesh with a search for lower electronic states, and on the coarse mesh, in our DFT code, 2 runs (127 to 128 atoms): 909 to 1,407 s each on 16 vCPUs (AMD EPYC).", "single points in PBEsol, RPBE, optB86b-vdW, in our DFT code, 2 runs (127 to 128 atoms): 143 to 156 s each on 8 vCPUs (AMD EPYC).", "relaxations of a reference crystal or molecule in each functional, in our DFT code, 10 runs (2 to 8 atoms): 5 to 119 s each on 8 vCPUs (AMD EPYC).", "a search for forms and paths with the learned potential PET-OMat-S 1.0, which only proposes structures (127 atoms): 848 s on 8 vCPUs (AMD EPYC).", "a stretch of the search for the lowest path, which is many r²SCAN relaxations and elastic bands, in our DFT code (127 atoms): 214 s on one H100.", "r²SCAN single points at the full cutoff, on the fine mesh with a search for lower electronic states, and on the coarse mesh, in our DFT code, 7 runs (127 to 128 atoms): 38 to 45 s each on one H100.", "single points in PBEsol, RPBE, optB86b-vdW, in our DFT code, 2 runs (127 to 128 atoms): 11 to 34 s each on one H100.", "a search for single sites' forms with the learned potential PET-OMat-S 1.0, which only proposes structures, 2 runs (127 to 128 atoms): 55 to 212 s each on 4 vCPUs (Intel Xeon).", "r²SCAN relaxations of one site, in our DFT code, 2 runs (127 to 128 atoms): 100 to 420 s each on 8 vCPUs (AMD EPYC, AMD EPYC 9755)."]}